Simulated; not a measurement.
{"formula": "ScFe4Al8", "space_group": "I4/mmm", "property": "core-level binding energy in X-ray photoemission", "of": {"line": "Sc 2p3/2"}, "method": {"name": "HSE06 without the valence electrons' spin–orbit coupling, with a core electron lifted to the Fermi level on one atom in a supercell of 39 atoms, and the valence electrons relaxed (ΔSCF)", "program": "dft", "known_error": "In our tests without moments, this calculation in HSE06 missed 25 measured lines of B to Ti by 0.45 eV on average, mostly on the low side."}, "notes": ["The spins were started in the crystal's ferromagnetic order.", "The energies are the calculation's own, with no measured line to set their scale. In the supercell, the DFT code's search for a lower state of the electrons was off. Satellites, vibrations and surfaces are left out.", "The remaining notes are on the crystal's structure and ground state.", "r²SCAN can give a metal moments that are too large, or that the real one lacks, and can choose the wrong order."], "caution": "Some of these results are doubtful; see the notes after them.", "structure": {"cell": {"a": 8.609, "c": 4.97}, "sites": [["Sc", "2a", 0, 0, 0], ["Fe", "8f", 0.25, 0.25, 0.25], ["Al", "8i", 0.3375, 0, 0], ["Al", "8j", 0.2815, 0.5, 0]], "relaxed_in": "r²SCAN", "starting_structure": "a calculated one from the Materials Project"}, "values": {"binding_energy_from_the_fermi_level_eV": null, "counted_from": "the Fermi level"}, "ground_state": {"method": "r²SCAN", "program": "dft", "energy_above_hull_meV_per_atom": 0, "magnetic_order": "ferromagnetic"}, "notes_on_the_results": {"notes": ["Without any hole, the electrons ended with other moments in HSE06, and so not in the crystal's own state. These numbers are that other state's, and aren't counted as this crystal's values.", "These are the figures that aren't counted. Sc 397.91 eV. The same calculation in plain r²SCAN gives 400.56 eV. Part of that difference is the core's own, and alike in all of the element's crystals."]}, "run_times": {"this_property": ["HSE06 single point (13 atoms, 256 k-points, spin-polarised): 6.8 min on 16 vCPUs (AMD EPYC).", "HSE06 ΔSCF core-level binding energy from a ground state and a core-hole run (39 atoms, 75 k-points, spin-polarised): 24 min on 32 vCPUs (Intel Xeon).", "r²SCAN single point (13 atoms, 225 k-points, spin-polarised): 28 s on 16 vCPUs (AMD EPYC).", "r²SCAN ΔSCF core-level binding energy from a ground state and a core-hole run (39 atoms, 75 k-points, spin-polarised): 80 s on 16 vCPUs (AMD EPYC).", "Together these used 15 vCPU-hours."]}}